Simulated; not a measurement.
{"formula": "Ba2La2Se5", "space_group": "Cmce", "property": "surface energy and band edges", "of": {"face": "(1 0 0)", "termination": "Ba, with 2 Se at 1.16 Å beneath it as cut"}, "method": {"name": "r²SCAN+rVV10 on a slab, with HSE06 for the band edges that are marked so", "program": "dft", "known_error": "In our tests on ten faces, ionisation energies were on average 0.4 eV off in HSE06 and 0.8 in r²SCAN, and up to 1.1 and 1.7 too low (MgO), and seven faces' affinities 0.3 and 0.4 eV off on average, and up to 0.9 and 1.2; the surface energy is untested."}, "notes": ["The cut breaks 11.6 Ba–Se (3.26 Å) bonds per nm², for the two new faces together.", "The slab is bare and stoichiometric. A learned potential (PET-OMat) chose its cut and starting positions, from which r²SCAN+rVV10 relaxed it, with its middle held. A reconstruction may have been missed.", "The remaining notes are on the crystal's structure and ground state.", "The gap in r²SCAN+rVV10 is typically 20 to 30% too narrow, by our tests."], "values": {"surface_energy_J_per_m2": 0.59, "ionisation_energy_eV": 2.93, "electron_affinity_eV": 1.21, "ionisation_energy_hse06_eV": 3.15, "electron_affinity_hse06_eV": 1.02, "gap_at_face_eV": 1.73, "tensile_surface_stress_averaged_over_directions_N_per_m": 0.5, "outer_atoms_move_out_from_slab_middle_A": {"Ba": -0.18}}, "structure": {"cell": {"a": 15.768, "b": 8.296, "c": 8.306}, "sites": [["Ba", "8d", 0.2, 0, 0], ["La", "8f", 0, 0.1594, 0.3401], ["Se", "4a", 0, 0, 0], ["Se", "16g", 0.1266, 0.1526, 0.6508]], "relaxed_in": "r²SCAN+rVV10", "starting_structure": "a calculated one from the Alexandria database", "slab": {"atoms": 54, "thickness_A": 23.7, "surface_cell": {"a": 8.3, "b": 8.31, "gamma": 90.0}}}, "ground_state": {"method": "r²SCAN+rVV10", "program": "dft", "energy_above_hull_meV_per_atom": 6, "magnetic_order": "none"}, "run_times": {"this_property": ["The learned potential PET-OMat, first guess at the structure, which DFT may not use (18 atoms): 9 s on 4 vCPUs (AMD EPYC).", "The learned potential PET-OMat, screening and relaxations of candidate slabs, 3 runs (at most 128 atoms): from 2.2 min (1 face) to 6.8 min (14 faces) on 16 vCPUs (AMD EPYC), summing to 11 min.", "r²SCAN+rVV10 relaxation in a fixed cell (36 atoms, 4 k-points, cell with vacuum, 4 steps): 77 s on 4 vCPUs (Intel Xeon 6975P-C).", "r²SCAN+rVV10 relaxation in a fixed cell, 3 runs (4 k-points, cell with vacuum): from 28 s (54 atoms, 5 steps) to 3.9 min (108 atoms, 4 steps) on 16 vCPUs (Intel Xeon), summing to 5.0 min.", "r²SCAN+rVV10 relaxation in a fixed cell, 2 runs (4 k-points, cell with vacuum): 4 s (36 atoms, 5 steps) and 6 s (72 atoms, 6 steps) on one H100 GPU.", "r²SCAN+rVV10 single point, 6 runs: from 21 s (18 atoms, 36 k-points) to 52 s (36 atoms, 9 k-points, cell with vacuum) on 4 vCPUs (Intel Xeon), summing to 4.1 min.", "r²SCAN+rVV10 single point, 5 runs (cell with vacuum): from 19 s (54 atoms, 9 k-points) to 1.8 min (108 atoms, 6 k-points) on 16 vCPUs, summing to 4.2 min.", "r²SCAN+rVV10 single point (36 atoms, 9 k-points, cell with vacuum): 4 s on one H100 GPU.", "r²SCAN+rVV10 single point with band energies, 3 runs (cell with vacuum): from 74 s (54 atoms, 9 k-points, bands at 16 k-points) to 6.6 min (108 atoms, 6 k-points, bands at 14 k-points) on 16 vCPUs (Intel Xeon), summing to 10 min.", "r²SCAN+rVV10 single point with band energies (18 atoms, 3×3×3 k-mesh, bands at 1 k-point): 34 s on 4 vCPUs (Intel Xeon).", "HSE06 single point with band energies (18 atoms, 3×3×3 k-mesh, bands at 2 k-points): 31 s on 16 vCPUs (Intel Xeon).", "HSE06 single point, 3 runs (cell with vacuum): from 76 s (36 atoms, 4 k-points) to 6.0 min (72 atoms, 2 k-points) on 16 vCPUs (Intel Xeon), summing to 9.2 min.", "Together these used 11 vCPU-hours and 14 s of an H100.", "These runs were for 3 cuts of its faces together."]}}